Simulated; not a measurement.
{"formula": "InN", "space_group": "P6_3mc", "property": "the optical frequencies, with the atoms that move in each", "method": {"name": "lattice dynamics at Γ, starting from the crystal as relaxed in LDA", "program": "our DFT code", "run_in": "LDA", "as_run": ["Our DFT code calculated the vibrations at Γ by perturbation theory in LDA, for the relaxed crystal."], "in_general": "The harmonic frequencies at the zone centre of the primitive cell are calculated in the ground state's own method and magnetic order, for a metal or an insulator. They leave out the longitudinal shift, anharmonicity and the rest of the zone, so they can't show that a crystal is stable. Against 15 or more crystals' measurements, r²SCAN's and HSE06's highest frequency was typically 2 or 3% off, more if soft. Our DFT code gives the force constants, or VASP the forces on displaced atoms, from which our own scripts take them. The scripts impose the crystal's symmetry and the acoustic sum rule, and find the modes."}, "notes": ["Our DFT code calculated the vibrations at Γ by perturbation theory in LDA, for the relaxed crystal."], "values": {"lowest_optical_vibration_at_Γ_in_cm⁻¹": 85, "highest_vibration_at_Γ_without_the_longitudinal_shift_in_cm⁻¹": 579}, "structure": {"cell": {"a": 3.503, "c": 5.663}, "sites": [["In", "2b", "1/3", "2/3", 0], ["N", "2b", "1/3", "2/3", 0.3786]], "relaxed_in": "LDA", "starting_structure": "a measured one from the Crystallography Open Database"}, "notes_on_the_results": {"notes": ["Optical vibrations at Γ in cm⁻¹, each with the element that has the largest share of its kinetic energy: 85 (×2, 92% In), 226 (99% In), 453 (89% N), 478 (×2, 89% N), 493 (×2, 92% N), 579 (99% N).", "Each element's frequency in cm⁻¹, if one of its atoms moved in every primitive cell, all in step, with the other atoms held, as a root mean square over sites and directions: In 173 and N 478. That leaves out the forces between an atom and its own copies, the nearest 3.5 Å away, so an atom that moved alone could be far faster. The root mean square of all the frequencies at Γ, with the three acoustic ones as zero, is 359 cm⁻¹."]}, "run_times": {"this_calculation": ["Our DFT code, LDA DFPT Γ-point phonons with their ground state (4 atoms, 4,332 k-points): 1.7 min on 16 vCPUs (Intel Xeon)."]}}